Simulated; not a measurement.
{"formula": "AgZnCo2F8", "space_group": "Cmmm", "property": "band gap", "method": {"name": "HSE06, without phonons or spin–orbit coupling", "program": "dft", "known_error": "In our tests on 44 magnetic insulators of 3d metals, HSE06 missed the measured gap, mostly an edge of absorption, by 0.7 eV on average, and was usually too wide."}, "notes": ["Whether the gap is direct is judged in the zone of the magnetic cell, which is twice as large as the crystal's primitive cell and folds its bands.", "HSE06 can hold up moments and open a false gap in a compound that is really a metal, as many with one d electron or a mixed valence are.", "The remaining notes are on the crystal's structure and ground state.", "r²SCAN+U can choose the wrong magnetic order, or give one to a crystal that really has none."], "caution": "The crystal's structure or ground state is in some doubt; see the notes after the results.", "structure": {"cell": {"a": 6.71, "b": 6.651, "c": 6.611}, "sites": [["Ag", "2a", 0, 0, 0], ["Zn", "2d", 0, 0, 0.5], ["Co", "4l", 0, 0.5, 0.2594], ["F", "4i", 0, 0.3155, 0], ["F", "4j", 0, 0.3037, 0.5], ["F", "8o", 0.206, 0, 0.2743]], "relaxed_in": "r²SCAN+U (U = 2.3 eV on Co)", "starting_structure": "a calculated one from the Alexandria database"}, "values": {"band_gap_eV": 1.21, "gap_type": "indirect", "least_direct_gap_eV": 1.25, "sizes_of_the_largest_moments_within_atomic_spheres_μB": {"Co": 2.64, "Ag": 0.61, "F": 0.14}}, "ground_state": {"method": "r²SCAN+U", "program": "dft", "energy_above_hull_meV_per_atom": 30, "band_gap_eV": 0.34, "magnetic_order": "antiferromagnetic"}, "notes_on_the_results": {"notes": ["The remaining notes are on the crystal's structure and ground state.", "In its magnetic order, a distortion shifts atoms by up to 0.01 Å, which is averaged out in the structure that is given."]}, "run_times": {"this_property": ["HSE06 single point with band energies (24 atoms, 30 k-points, bands at 10 k-points, spin-polarised): 2.5 min on 16 vCPUs (AMD EPYC)."]}}